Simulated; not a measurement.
{"series": "Exchange of hydroxide, oxide or water for H₂O₂, to give M(VI) with 1 × peroxide, at a net charge of −2", "what_changes": "the element M", "about": "These values are gathered from the members' own records, and the series may have further members that aren't given here. A pair of members is compared in the methods that have both. The methods disagree on it if two put it in opposite orders, each by more than any stated margin, and it's otherwise too close to tell if one is within that margin. Signs are counted likewise. A percentage is null where the mean size is within the margin. Agreement between methods doesn't show that they're right.", "quantities": [{"quantity": "log₁₀ K of exchange, with 12 outer waters", "methods_and_checks": ["Single points in def2-TZVPD and SMD water, with any CCSD(T) in a local approximation (DLPNO) and near its basis limit, on B3LYP-D4's structures and vibrations of the lowest forms that a learned potential proposed, at 25 °C. Any CCSD(T) has ωB97M-V's outer waters. All methods share their arrangements, which scatter by about 6 kJ/mol a solute, so small differences between members may be chance. We found too few measured constants of this sort to check it. As a rough guide, this is the check of our binding constants. Against 553 binding constants that were measured, or follow from measured constants, ωB97M-V's values with 12 outer waters were 2.5 powers of ten off on average (50% of their mean size), with a mean error of +1.8.", "The local approximation can err more for a metal's oxo ions than for other species. On seven such reactions it was within 0.04 eV of canonical CCSD(T) for four, and off by 1.0, 2.2 and 2.3 powers of ten for the rest, the last being for HMnO₄'s pKa with no outer waters, which it puts at −2.0 against the canonical −4.3 (about 50% off)."], "members": [{"member": "Mo", "note": "[MoO₄]²⁻ + H₂O₂ ⇌ [MoO₃(O₂)]²⁻ + H₂O.", "ωB97M-V": 0.2, "PBE0-D3(BJ)": -0.3, "r²SCAN-D4": 0.6, "CCSD(T)": 1.9}, {"member": "W", "note": "[WO₄]²⁻ + H₂O₂ ⇌ [WO₃(O₂)]²⁻ + H₂O.", "ωB97M-V": 1.6, "PBE0-D3(BJ)": 1.0, "r²SCAN-D4": 1.8, "CCSD(T)": 2.9}], "agreement": {"margin": 0.5, "all methods": {"on_each_member's_sign": {"agree": 1, "disagree": 0, "too_close_to_tell": 1}, "on_each_pair's_order": {"agree": 1, "disagree": 0}}, "PBE0-D3(BJ) against ωB97M-V": {"on_each_member's_sign": {"agree": 1, "disagree": 0, "too_close_to_tell": 1}, "on_each_pair's_order": {"agree": 1, "disagree": 0}, "mean_difference": -0.55, "mean_absolute_difference_as_percent_of_the_mean_size": 61.1, "mean_absolute_difference_in_changes_between_members_as_percent_of_their_mean_size": 7.1}, "r²SCAN-D4 against ωB97M-V": {"on_each_member's_sign": {"agree": 1, "disagree": 0, "too_close_to_tell": 1}, "on_each_pair's_order": {"agree": 1, "disagree": 0}, "mean_difference": 0.3, "mean_absolute_difference_as_percent_of_the_mean_size": 33.3, "mean_absolute_difference_in_changes_between_members_as_percent_of_their_mean_size": 14.3}, "CCSD(T) against ωB97M-V": {"on_each_member's_sign": {"agree": 1, "disagree": 0, "too_close_to_tell": 1}, "on_each_pair's_order": {"agree": 1, "disagree": 0}, "mean_difference": 1.5, "mean_absolute_difference_as_percent_of_the_mean_size": 166.7, "mean_absolute_difference_in_changes_between_members_as_percent_of_their_mean_size": 28.6}}}, {"quantity": "log₁₀ K of exchange, with no outer waters", "methods_and_checks": ["Single points in def2-TZVPD and SMD water, with any CCSD(T) in a local approximation (DLPNO) and near its basis limit, on B3LYP-D4's structures and vibrations of the lowest forms that a learned potential proposed, at 25 °C. Each species' form was chosen by ωB97M-V, allowing for outer waters, and so needn't be its lowest without them, or in another method. We found too few measured constants of this sort to check it. As a rough guide, this is the check of our binding constants. Against 553 binding constants that were measured, or follow from measured constants, ωB97M-V's values with no outer waters were 9.3 powers of ten off on average (185% of their mean size), with a mean error of +9.3.", "The local approximation can err more for a metal's oxo ions than for other species. On seven such reactions it was within 0.04 eV of canonical CCSD(T) for four, and off by 1.0, 2.2 and 2.3 powers of ten for the rest, the last being for HMnO₄'s pKa with no outer waters, which it puts at −2.0 against the canonical −4.3 (about 50% off)."], "members": [{"member": "Mo", "note": "[MoO₄]²⁻ + H₂O₂ ⇌ [MoO₃(O₂)]²⁻ + H₂O.", "ωB97M-V": 2.1, "PBE0-D3(BJ)": 2.0, "r²SCAN-D4": 3.7, "LC-ωPBE-D3(BJ)": 1.8, "CCSD(T)": 3.8}, {"member": "W", "note": "[WO₄]²⁻ + H₂O₂ ⇌ [WO₃(O₂)]²⁻ + H₂O.", "ωB97M-V": 2.8, "PBE0-D3(BJ)": 2.6, "r²SCAN-D4": 4.3, "LC-ωPBE-D3(BJ)": 2.4, "CCSD(T)": 4.1}], "agreement": {"margin": 0.5, "all methods": {"on_each_member's_sign": {"agree": 2, "disagree": 0}, "on_each_pair's_order": {"agree": 0, "disagree": 0, "too_close_to_tell": 1}}, "PBE0-D3(BJ) against ωB97M-V": {"on_each_member's_sign": {"agree": 2, "disagree": 0}, "on_each_pair's_order": {"agree": 1, "disagree": 0}, "mean_difference": -0.15, "mean_absolute_difference_as_percent_of_the_mean_size": 6.1, "mean_absolute_difference_in_changes_between_members_as_percent_of_their_mean_size": 14.3}, "r²SCAN-D4 against ωB97M-V": {"on_each_member's_sign": {"agree": 2, "disagree": 0}, "on_each_pair's_order": {"agree": 1, "disagree": 0}, "mean_difference": 1.55, "mean_absolute_difference_as_percent_of_the_mean_size": 63.3, "mean_absolute_difference_in_changes_between_members_as_percent_of_their_mean_size": 14.3}, "LC-ωPBE-D3(BJ) against ωB97M-V": {"on_each_member's_sign": {"agree": 2, "disagree": 0}, "on_each_pair's_order": {"agree": 1, "disagree": 0}, "mean_difference": -0.35, "mean_absolute_difference_as_percent_of_the_mean_size": 14.3, "mean_absolute_difference_in_changes_between_members_as_percent_of_their_mean_size": 14.3}, "CCSD(T) against ωB97M-V": {"on_each_member's_sign": {"agree": 2, "disagree": 0}, "on_each_pair's_order": {"agree": 0, "disagree": 0, "too_close_to_tell": 1}, "mean_difference": 1.5, "mean_absolute_difference_as_percent_of_the_mean_size": 61.2, "mean_absolute_difference_in_changes_between_members_as_percent_of_their_mean_size": 57.1}}}, {"quantity": "the product's shortest bond from the centre to that ligand, in Å", "methods_and_checks": ["B3LYP-D4 in C-PCM water, with no outer waters. Each species' form was chosen by ωB97M-V, allowing for outer waters, and so needn't be its lowest without them, or in another method."], "members": [{"member": "Mo", "note": "In [MoO₃(O₂)]²⁻.", "B3LYP-D4": 1.979}, {"member": "W", "note": "In [WO₃(O₂)]²⁻.", "B3LYP-D4": 1.991}]}]}